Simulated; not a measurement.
{"formula": "GaSe", "space_group": "P6_3/mmc", "property": "Seebeck coefficient against doping and temperature", "of": {"carriers": "electrons"}, "method": {"name": "Boltzmann equation at a constant relaxation time, on r²SCAN's bands with spin–orbit coupling and without rVV10", "program": "The DFT code and BoltzTraP2 26.3.1", "known_error": "In our only tests with gaps over 1 eV in r²SCAN, on three oxides and TiCoSb, whose gaps reach 2.2 eV, it fell short of all 14 measured coefficients, typically by a third. Our checks add no k-points between the lines that a note describes, so a value can occasionally be off by several times what they show, above all where many bands cross near an edge, as in a supercell."}, "notes": ["Each mass is that of one parabolic band with as many electrons and the same conductivity or Seebeck coefficient.", "The values without an axis are for grains of all orientations side by side.", "While one sign of carrier conducts, the coefficient depends on how the relaxation time changes with energy, and not on its length. The second set of values has scattering in proportion to the density of states, which in doped crystals missed measurements by more, nearly always falling short, and sometimes had the wrong sign.", "Doping only moves the Fermi level in the static crystal's bands, which is crude at 10²¹ per cm³. Phonon drag and polarons are left out, and whether the crystal can be so doped or so heated isn't calculated.", "The remaining notes are on the crystal's structure and ground state.", "The gap in r²SCAN+rVV10 is typically 20 to 30% too narrow, by our tests."], "values": {"net_doping_per_cm3": [1e+18, 1e+19, 1e+20, 1e+21], "seebeck_coefficient_microvolt_per_K": {"300 K": [-484, -293, -142, -51], "600 K": [-620, -423, -240, -94], "900 K": [-689, -491, -299, -130]}, "seebeck_coefficient_with_scattering_by_density_of_states_microvolt_per_K": {"300 K": [-350, -176, -61, -25], "600 K": [-498, -305, -141, -51], "900 K": [-582, -386, -203, -74]}, "seebeck_coefficient_by_axis_microvolt_per_K": {"a": {"300 K": [-482, -291, -139, -55], "600 K": [-619, -422, -240, -101], "900 K": [-693, -495, -303, -137]}, "c": {"300 K": [-489, -300, -151, -40], "600 K": [-622, -426, -240, -74], "900 K": [-679, -481, -287, -106]}}, "conductivity_over_relaxation_time_1e18_per_ohm_m_s": {"300 K": [0.085, 0.83, 7.6, 68], "600 K": [0.075, 0.74, 7.2, 64], "900 K": [0.069, 0.69, 6.8, 61]}, "conductivity_over_relaxation_time_by_axis_1e18_per_ohm_m_s": {"a": {"300 K": [0.095, 0.93, 8.4, 73], "600 K": [0.083, 0.82, 7.9, 72], "900 K": [0.076, 0.76, 7.5, 70]}, "c": {"300 K": [0.063, 0.62, 6.0, 56], "600 K": [0.059, 0.59, 5.8, 49], "900 K": [0.053, 0.53, 5.2, 43]}}, "undoped_seebeck_coefficient_microvolt_per_K": {"900 K": -129}, "undoped_seebeck_coefficient_with_scattering_by_density_of_states_microvolt_per_K": {"900 K": 309}, "undoped_seebeck_coefficient_by_axis_microvolt_per_K": {"a": {"900 K": -670}, "c": {"900 K": 412}}, "undoped_conductivity_over_relaxation_time_1e18_per_ohm_m_s": {"900 K": 0.001}, "undoped_conductivity_over_relaxation_time_by_axis_1e18_per_ohm_m_s": {"a": {"900 K": 0.00077}, "c": {"900 K": 0.0015}}, "undoped_carriers_of_each_sign_per_cm3": {"900 K": 8000000000000000.0}, "fermi_level_above_the_conduction_band_bottom_eV": {"300 K": [-0.06, 0.0, 0.09, 0.26], "600 K": [-0.21, -0.09, 0.04, 0.25], "900 K": [-0.39, -0.21, -0.02, 0.23]}, "conductivity_mass_in_electron_masses": {"300 K": [0.33, 0.34, 0.37, 0.42], "600 K": [0.38, 0.38, 0.39, 0.44], "900 K": [0.41, 0.41, 0.42, 0.46]}, "seebeck_mass_in_electron_masses": {"300 K": [0.93, 0.96, 1.2, 1.7], "600 K": [1.3, 1.3, 1.5, 1.7], "900 K": [1.5, 1.5, 1.6, 1.7]}, "highest_power_factor_over_relaxation_time_1e10_W_per_m_K2_s": {"300 K": 22, "600 K": 62, "900 K": 100}, "doping_at_that_power_factor_per_cm3": {"300 K": 4e+20, "600 K": 5e+20, "900 K": 8e+20}, "seebeck_coefficient_at_that_power_factor_microvolt_per_K": {"300 K": -86, "600 K": -130, "900 K": -145}, "with_a_coefficient_of_at_least_100_microvolt_per_K": {"highest_power_factor_over_relaxation_time_1e10_W_per_m_K2_s": {"300 K": 21}, "doping_at_that_power_factor_per_cm3": {"300 K": 3e+20}, "seebeck_coefficient_at_that_power_factor_microvolt_per_K": {"300 K": -100}}, "gap_of_these_bands_eV": 1.47}, "structure": {"cell": {"a": 3.754, "c": 16.115}, "sites": [["Ga", "4f", "1/3", "2/3", 0.1745], ["Se", "4f", "1/3", "2/3", 0.6027]], "relaxed_in": "r²SCAN+rVV10", "starting_structure": "a measured one from the Crystallography Open Database"}, "ground_state": {"method": "r²SCAN+rVV10", "program": "dft", "energy_above_hull_meV_per_atom": 0, "magnetic_order": "none"}, "notes_on_the_results": {"notes": ["The bands have a gap of 1.47 eV, against a gap of 1.50 eV without spin–orbit coupling.", "The sums count the calculated bands' states within 1.2 eV of the band edges, with BoltzTraP2's limit on the Fermi function's argument (fd._FD_XMAX) set to 60. For the second set, our script finds the mean squared velocity at each energy in bins of 0.005 meV, on up to eight randomly shifted k-meshes.", "BoltzTraP2 interpolated the bands from 237 k-points that symmetry leaves distinct, and misses further points near the edges by about 1 meV. The crystal's lattice planes lie up to 16.1 Å apart, so each k-point near a band edge was put on a line of 12 across the zone, at right angles to those planes. As a check, the sums were repeated with lines of half as many, and with a Fourier series that is smoother from one line to the next, each time with other random shifts. That changes the given tables of Seebeck coefficients and conductivities by 4% or less, with a coefficient's size taken as at least 86 μV/K and at most 500.", "The undoped values hang on the gap, and the coefficient above all on the assumption that electrons and holes have the same relaxation time. At 900 K the two sets disagree even in its sign, so the bands alone don't settle it. At 900 K they hold only for a perfect crystal, since a real one's defects can outnumber so few carriers. At 300 and 600 K so few carriers cross the gap that they aren't given.", "The highest power factor is sought among the dopings of 10¹⁷ to 10²¹ per cm³ that give the coefficient the carriers' own sign, and leave the Fermi level within 0.5 eV of the gap. At 300 K its coefficient is under 100 μV/K in size, so the carriers' own conduction of heat would leave a poor thermoelectric."]}, "run_times": {"this_property": ["r²SCAN single point, 2 runs (8 atoms): 7 s (72 k-points) and 7 s (300 k-points) on 4 vCPUs (AMD EPYC).", "r²SCAN single point with band energies, 2 runs (8 atoms, 72 k-points): 6 s (bands at 8 k-points) and 11 s (bands at 56 k-points) on 4 vCPUs (AMD EPYC).", "r²SCAN+SOC single point with band energies, 3 runs (8 atoms, 72 k-points): from 11 s (bands at 28 k-points) to 15 s (bands at 80 k-points) on 16 vCPUs (AMD EPYC), summing to 37 s.", "r²SCAN+SOC single point with band energies (8 atoms, 72 k-points, bands at 138 k-points): 2.8 min on 4 vCPUs (Intel Xeon).", "BoltzTraP2, band interpolation and Boltzmann transport, 3 runs (8 atoms, 8 bands): from 16 s to 18 s (both of those: 237 irreducible k-points) on 4 vCPUs (Intel Xeon), summing to 51 s.", "Together these used 27 vCPU-minutes."]}}